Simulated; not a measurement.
{"formula": "PdTi3S6", "space_group": "P-31c", "property": "relaxed structure and formation energy", "method": {"name": "r²SCAN", "program": "dft", "known_error": "On compounds other than oxides and halides in our tests, it missed measured formation enthalpies by 0.06 eV per atom and volumes by 1.6% on average. Its competing phases and elements may have used any of our builds. Put on one zero, their energies agreed within 0.13 meV per atom in nine of ten, but about one magnetic run in fifty ended in another state."}, "notes": ["A learned potential took the relaxation's first steps, and DFT finished it. No distortion of lower symmetry was looked for, except any that an order of spins or orbitals brings, so the crystal may be unstable against one.", "The hull is built from a list of measured and predicted phases of these elements, in the same method. Most of those were relaxed by a learned potential and then loosely by DFT, which in a few left the potential's cell as it was.", "In our tests the cohesive energies of 22 transition metals missed by 0.4 eV per atom on average, and a compound carries its elements' errors in proportion.", "The states at the Fermi level are averaged over about 0.1 eV.", "A label such as Ti1 counts that element's sites, in the structure's order."], "caution": "Some of these results are doubtful; see the notes after them.", "structure": {"cell": {"a": 5.938, "c": 11.852}, "sites": [["Pd", "2c", "1/3", "2/3", 0.25], ["Ti", "2b", 0, 0, 0], ["Ti", "4f", "1/3", "2/3", 0.5061], ["S", "12i", 0, 0.3316, 0.6199]], "relaxed_in": "r²SCAN", "before_relaxation": {"source": "a guess, made by putting other elements into another crystal's structure, and relaxing or resizing it with learned potentials", "space_group": "P-31c", "cell": {"a": 5.919, "c": 11.925}, "sites": [["Pd", "2c", "1/3", "2/3", 0.25], ["Ti", "2b", 0, 0, 0], ["Ti", "4f", "1/3", "2/3", 0.5077], ["S", "12i", 0.0002, 0.332, 0.6205]]}}, "values": {"formation_energy_eV_per_atom": -1.378, "energy_above_hull_meV_per_atom": 0, "cohesive_energy_eV_per_atom": 4.97, "band_gap_eV": 0.0, "states_at_fermi_level_per_eV_per_atom": 0.29, "unenhanced_sommerfeld_coefficient_mJ_per_K2_per_mol_of_atoms": 0.68, "density_g_per_cm3": 4.06, "volume_Å3_per_atom": 18.1, "magnetic_order": "none", "dimensions_of_bonding": 3, "is_polar": false, "nearest_neighbours_Å": {"Ti–S": 2.4, "Pd–S": 2.51}, "neighbours": {"Pd": "6 S at 2.51 Å and 2 Ti at 3.03 Å [PdS₆ octahedron, angles 86 to 94°]", "Ti1": "6 S at 2.43 Å [TiS₆ octahedron]", "Ti2": "6 S (3 at 2.40 and 3 at 2.48 Å) and 1 Pd at 3.03 Å [TiS₆ octahedron]", "S": "3 Ti (1 at 2.40, 1 at 2.43 and 1 at 2.48 Å) and 1 Pd at 2.51 Å"}, "shortest_distances_of_other_pairs_Å": {"Ti–Ti": 3.43}, "lowest_mixture_of_other_formulas": [{"formula": "PdTi4S8", "space_group": "C2/m", "share_of_atoms": 0.969, "formation_energy_eV_per_atom": -1.411, "structure_is_by_analogy": true}, {"formula": "TiPd8", "space_group": "I4/mmm", "share_of_atoms": 0.016, "formation_energy_eV_per_atom": -0.357, "structure_is_by_analogy": true}, {"formula": "Pd3S", "space_group": "Cmcm", "share_of_atoms": 0.015, "formation_energy_eV_per_atom": -0.27, "structure_is_from": "the Materials Project"}], "energy_above_that_mixture_meV_per_atom": -1}, "notes_on_the_results": {"notes": ["Through its 6 S, Pd shares faces with 2 Ti, and corners with 12 Ti. Through its 6 S, Ti1 shares edges with 6 Ti, and corners with 6 Pd. Through its 6 S, Ti2 shares a face with 1 Pd, edges with 6 Ti, and corners with 3 Pd.", "The formation energy is relative to fcc Pd (ferromagnetic in r²SCAN, unlike the real metal; the moments lower that metal by about 10 meV per Pd atom), ω-Ti (lower in r²SCAN than its usual form) and orthorhombic S₈.", "Another structure of this formula, one built by analogy with a form of NiTi₃S₆, in space group R-3, lies 1 meV per atom below the crystal, which counts as a tie, and has nearly the same volume.", "The relaxed crystal is itself among the listed phases, one built by analogy with a form of NiTi₃S₆.", "No lower state came from starting with parallel or opposed spins.", "It has no gap, as the valence and conduction bands overlap, by at least 0.35 eV."]}, "run_times": {"relaxation_and_ground_state": ["The learned potential PET-MAD, first guess at the structure, which DFT may not use (20 atoms): 16 s on 4 vCPUs (AMD EPYC).", "r²SCAN single point, 3 runs (20 atoms): from 8 s (108 k-points, light settings) to 19 s (144 k-points, light settings) on 4 vCPUs (Intel Xeon), summing to 46 s.", "r²SCAN single point, 8 runs: from 8 s (20 atoms, 108 k-points, spin-polarised, light settings) to 30 s (40 atoms, 54 k-points, spin-polarised, light settings) on 16 vCPUs, summing to 2.2 min.", "r²SCAN relaxation (20 atoms, 150 k-points, 6 steps): 13 s on 16 vCPUs (AMD EPYC).", "r²SCAN single point with band energies, 4 runs (20 atoms, 196 k-points): from 13 s (bands at 37 k-points) to 17 s (bands at 98 k-points) on 16 vCPUs (AMD EPYC), summing to 60 s.", "Together these used 59 vCPU-minutes."]}}